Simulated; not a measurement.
{"formula": "CdGa4As4Se", "space_group": "R3m", "property": "effective masses", "method": {"name": "r²SCAN without spin–orbit coupling or phonons, as the bare bands' conductivity masses, averaged over each edge's carriers at 300 K", "program": "The DFT code and BoltzTraP2 26.3.1", "known_error": "In our tests against HSE06 with spin–orbit coupling, r²SCAN's mean masses were 8% off for the electrons of 12 semiconductors and 13% off for the holes of nine, which were mostly too light."}, "notes": ["A carrier's mass is the harmonic mean over directions.", "The distance to the next band is the least at one k-point, among the states within 0.1 eV of the edge.", "Spin–orbit coupling splits a degenerate valence top, and can make the holes' density-of-states mass lighter."], "structure": {"cell": {"a": 4.042, "c": 50.446}, "sites": [["Cd", "3a", 0, 0, 0], ["Ga", "3a", 0, 0, 0.1964], ["Ga", "3a", 0, 0, 0.4004], ["Ga", "3a", 0, 0, 0.5941], ["Ga", "3a", 0, 0, 0.7984], ["As", "3a", 0, 0, 0.0513], ["As", "3a", 0, 0, 0.2453], ["As", "3a", 0, 0, 0.4493], ["As", "3a", 0, 0, 0.8473], ["Se", "3a", 0, 0, 0.6422]], "relaxed_in": "r²SCAN", "starting_structure": "a calculated one from the Materials Project"}, "values": {"electron_mass_mₑ": 0.057, "electron_masses_by_direction_mₑ": {"in the ab plane": 0.054, "along c": 0.065}, "electron_density_of_states_mass_mₑ": 0.053, "effective_density_of_conduction_states_at_300_K_per_cm3": 3.1e+17, "conduction_bottom_at": "Γ", "distance_to_the_next_conduction_band_eV": 0.4, "hole_mass_mₑ": 0.48, "hole_masses_by_direction_mₑ": {"in the ab plane": 0.34, "along c": 2.5}, "hole_density_of_states_mass_mₑ": 1.1, "effective_density_of_valence_states_at_300_K_per_cm3": 2.7e+19, "valence_top_at": "Γ", "distance_to_the_next_valence_band_eV": 0.0}, "ground_state": {"method": "r²SCAN", "program": "dft", "energy_above_hull_meV_per_atom": 24, "magnetic_order": "none"}, "notes_on_the_results": {"notes": ["Two bands meet at the valence top.", "The remaining notes are on the crystal's structure and ground state.", "At its size, the gap in r²SCAN is typically 20 to 40% too narrow, by our tests, and can be under half the real one."]}, "run_times": {"this_property": ["r²SCAN single point with band energies, 2 runs (10 atoms, 121 k-points): 17 s (bands at 1 k-point) and 24 s (bands at 28 k-points) on 4 vCPUs (AMD EPYC).", "r²SCAN single point with band energies, 5 runs (10 atoms, 121 k-points): from 14 s (bands at 93 k-points) to 56 s (bands at 172 k-points) on 16 vCPUs, summing to 3.2 min.", "BoltzTraP2, band interpolation and Boltzmann transport (10 atoms, 7 bands, 522 irreducible k-points): 12 s on 4 vCPUs (AMD EPYC).", "Together these used 54 vCPU-minutes."]}}